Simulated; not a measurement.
{"formula": "CuBeGaSe3", "space_group": "Cm", "property": "quasiparticle band gap", "method": {"name": "G₀W₀ from r²SCAN with the DFT code's correction for the incomplete basis, without phonons or spin–orbit coupling, but for the values that name the coupling", "program": "The DFT code, with the basis correction from", "known_error": "In our tests on 40 compounds of Cu, G₀W₀ from r²SCAN with the basis correction and the self-energy's diagonal alone missed 26 measured band gaps by 0.3 eV on average (by 14% in the median) and by 0.8 at worst, and was too wide in 6 and too narrow in 20. It lay from 0.19 eV below to 0.78 eV above the 14 measured optical gaps, which excitons can lower, and differed from them by 7% in the median. Spin–orbit coupling was included in those tests."}, "notes": ["For the gap with spin–orbit coupling, each band edge is moved as the coupling moves it in r²SCAN.", "Excitons absorb light below this gap: by some tens of meV in a covalent semiconductor, by up to several tenths of an eV in an oxide, and by 1 to 4 eV where molecular ions or separate groups, such as NO₂⁻ or VO₄³⁻, hold them.", "Coordinates of k are in the reciprocal axes of the conventional cell."], "caution": "Some of these results are doubtful; see the notes after them.", "values": {"band_gap_eV": 1.96, "gap_type": "indirect, but nearly direct", "valence_top_at": "zone-boundary point k = (1, 0, 0)", "conduction_bottom_at": "Γ", "least_direct_gap_eV": 1.98, "least_direct_gap_at": "Γ", "numerical_error_eV": 0.25, "quasiparticle_weight_at_valence_top": 0.73, "quasiparticle_weight_at_conduction_bottom": 0.8, "gap_between_the_same_states_in_r²SCAN_eV": 1.03, "gap_between_the_same_states_with_bare_exchange_eV": null, "band_gap_with_spin_orbit_eV": 1.96, "gap_type_with_spin_orbit": "direct, or nearly so", "valence_top_with_spin_orbit_at": "Γ", "least_direct_gap_with_spin_orbit_eV": 1.96}, "structure": {"cell": {"a": 12.736, "b": 3.841, "c": 5.482, "beta": 115.42}, "sites": [["Cu", "2a", 0, 0, 0], ["Be", "2a", 0.3395, 0, 0.3417], ["Ga", "2a", 0.6694, 0, 0.6829], ["Se", "2a", 0.1771, 0, 0.4139], ["Se", "2a", 0.4933, 0, 0.7338], ["Se", "2a", 0.8373, 0, 0.1153]], "relaxed_in": "r²SCAN", "starting_structure": "a calculated one, made by putting other elements into a structure from the Materials Project or the Crystallography Open Database and relaxing it with the learned potential PET-OMat"}, "ground_state": {"method": "r²SCAN", "program": "dft", "energy_above_hull_meV_per_atom": 27, "band_gap_eV": 1.03, "magnetic_order": "none"}, "notes_on_the_results": {"notes": ["Other k-points, in another valley or along a flat band, lie so near an edge in energy that whether the gap is direct is too close to tell. Taken at face value, the valence band is 0.02 eV lower at Γ than at the zone-boundary point k = (1, 0, 0).", "On 135 k-points, with the screening and the empty bands cut off at 100 eV, G₀W₀'s gap is an unconverged 1.61 eV between the final edge states. Extrapolating the mesh, from 72 and 135 points, changes that by +0.02 eV. The DFT code's own correction for the incomplete basis, taken from two further runs on that finer mesh, one without it and one with it and with the program's own choice of bands and screening cutoff, changes it by +0.33 eV. An edge lies between the mesh's points, where the correction is interpolated. The numerical error is about ±0.25 eV, mostly from the basis. The basis's share of that error isn't measured for this crystal, but is taken as 40% of the correction, and at least 0.25 eV.", "An edge lies at a k-point that only the coarser mesh has, so the gap with bare exchange isn't given.", "The compact d levels of Cu converge very slowly with the basis in GW, so where they form a band edge, the gap rests on the DFT code's correction for that basis, and may be off by a few tenths of an eV.", "Spin–orbit coupling changes r²SCAN's gap by under 0.02 eV.", "As is usual, this G₀W₀ takes only the self-energy's diagonal, and linearises the quasiparticle equation. The weights Z are from the runs without the basis correction.", "The DFT code gives the quasiparticle levels and their correction for the basis, and our own scripts extrapolate them in k-points and interpolate them onto a denser mesh of k-points."]}, "run_times": {"this_property": ["G₀W₀@r²SCAN quasiparticle energies with their ground state, 2 runs (6 atoms, 316 bands, 100 eV screening cutoff): 19 s (72 k-points) and 38 s (135 k-points) on 16 vCPUs (AMD EPYC).", "r²SCAN single point with band energies (6 atoms, 72 k-points, bands at 58 k-points): 13 s on 4 vCPUs (AMD EPYC).", "G₀W₀@r²SCAN quasiparticle energies without the basis correction, with their ground state (6 atoms, 135 k-points, 316 bands, 100 eV screening cutoff): 2.1 min on 4 vCPUs (Intel Xeon).", "G₀W₀@r²SCAN quasiparticle energies with the basis correction, with their ground state (6 atoms, 135 k-points, 213 bands, 100 eV screening cutoff): 2.0 min on 4 vCPUs (Intel Xeon).", "r²SCAN+SOC single point with band energies (6 atoms, 72 k-points, with a search for the band edges over many further k-points): 12 s on 16 vCPUs (AMD EPYC).", "Together these used 35 vCPU-minutes."]}}